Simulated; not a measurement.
{"formula": "LaBiCu2O2Se2", "space_group": "P4mm", "property": "point defect", "of": {"defect": "Ni on Cu's site"}, "method": {"name": "r²SCAN supercell at one k-point, searched from several starting structures in PBEsol, relaxed in VASP, given its energies by single points in our DFT code, corrected for its size, and set against HSE06's band edges", "program": "VASP 6.6.1 for the supercells' structures, with our DFT code for their energies, our DFT code for the band edges and the permittivity, and pydefect 0.10.1 for the correction", "known_error": "Twenty-nine levels of Ti to Cu, nearly all in tetrahedral semiconductors, were 0.2 eV from measured ones on average, but both in gaps of over 3.5 eV were 0.8 too high; formation energies were 0.5 eV off for Schottky and Frenkel pairs, nearly all in halides, and a like calculation of neutral oxygen vacancies was 0.8 eV off. All those tests but the oxygen vacancies' had VASP's energies for the supercells, and not our DFT code's. The cells weren't relaxed again in our DFT code, which would usually change the energies only slightly. A capture's relaxation and emission peak are more sensitive to that."}, "notes": ["Charges from +3 to −1 were calculated, in a supercell of 64 atoms whose images lie 11.3 Å apart. There, at one mean-value k-point, away from Γ, VASP relaxed 25 defect structures with PBEsol, and then, with r²SCAN, the best at each charge that the defect held. A relaxation stops, often at its first step in the second functional, once it is predicted to gain under 4 meV more in the first or 8 meV in the second, and that gain is counted. One that runs out of steps may have up to 50 meV left. The size correction (after Kumagai and Oba) uses a static permittivity of 23 to 63 by axis, from our DFT code's perturbation theory with r²SCAN. That functional gives this crystal a direct gap of only 0.48 eV, so the permittivity is a rough one, from a coarse k-mesh that avoids the points of high symmetry.", "Where Ni has a partly filled d or f shell, its levels are less sure, since r²SCAN misplaces such a shell.", "Only the nearest neighbours are listed, so longer bonds may be left out.", "The remaining notes are on the crystal's structure and ground state.", "r²SCAN binds monovalent Cu in oxides too weakly against divalent Cu and the metal, by about 0.1 eV for each Cu atom in our test against measurement. So it makes Cu₂O unstable against CuO and Cu, though the real one is stable.", "The ground state's two gaps alone don't show whether spin–orbit coupling has inverted the bands.", "r²SCAN puts Cu's and Ag's filled d levels too high, so such a compound's gap is typically 0.6 to 1.1 eV too narrow, and can close.", "With spin–orbit coupling a gap in r²SCAN is usually too narrow, unless the bands are inverted, so it needn't be nearer the real one than the gap without."], "structure": {"cell": {"a": 3.994, "c": 8.902}, "sites": [["La", "1a", 0, 0, 0], ["Bi", "1b", 0.5, 0.5, 0.2795], ["Cu", "2c", 0.5, 0, 0.6483], ["O", "2c", 0.5, 0, 0.1498], ["Se", "1a", 0, 0, 0.4843], ["Se", "1b", 0.5, 0.5, 0.8223]], "relaxed_in": "r²SCAN", "starting_structure": "a calculated one from the Open Quantum Materials Database"}, "values": {"host_band_gap_eV": 1.01, "stable_charges": [1, 0], "transition_levels": [{"charges": "+1/0", "above_valence_band_eV": 0.85, "below_conduction_band_eV": 0.16}], "formation_energy_with_fermi_level_at_valence_band_top_eV": {"+1": -0.08, "0": 0.77, "-1": 2.07}, "formation_energy_with_fermi_level_in_mid_gap_eV": 0.43, "growth_for_these_energies": {"favours_the_defect": "most", "chemical_potentials_from_elements_at_0_K_eV": {"Ni": -0.25, "Cu": 0.0}, "in_equilibrium_with": ["the phases into which the crystal would decompose, in its place", "elemental Cu", "solid BiCuOSe from the Materials Project", "solid Bi₂Se₃ from the Materials Project", "solid NiO from the Materials Project", "solid Bi₂O₂Se from the Materials Project"]}, "unpaired_electrons": {"+1": 2, "0": 1}, "capture_of_a_carrier": {"charge_before": 0, "captures": "hole", "zero_phonon_line_eV": 0.85, "relaxation_energy_eV": 0.26, "mean_phonon_energy_meV": 18, "huang_rhys_factor": null, "classical_barrier_to_nonradiative_capture_eV": null, "emission_peak_if_radiative_eV": 0.59, "emission_width_at_300_K_eV": 0.28}}, "ground_state": {"method": "r²SCAN", "program": "our DFT code", "energy_above_hull_meV_per_atom": 8, "magnetic_order": "none"}, "notes_on_the_results": {"notes": ["Aligned by the mean electrostatic potential, HSE06's valence-band top lies 0.57 eV below r²SCAN's, and its conduction-band bottom 0.03 eV above r²SCAN's, whose gap is 0.41 eV with the supercell's settings. These values leave out spin–orbit coupling, which narrows the ground state's gap by 0.22 eV. Unless it is said below, a deep level stays put while those edges move, so its depth changes by that edge's shift.", "The formation energies and levels are from single points in our DFT code with r²SCAN, at the same k-point, on the structures that VASP relaxed: the perfect cell's and the defect's at charges of +1, 0 and −1. The elements' energies are our DFT code's too, as the chemical potentials are. The structures, the spins, the orbitals that decide which states count and the relaxation that follows a capture are VASP's. So are r²SCAN's own gap and band edges above. Any other structure's energy is VASP's, plus the two codes' difference at the nearest of those charges.", "No negative state was found to be stable in the gap (though the crossing (0/−1) lies only 0.29 eV inside the conduction band).", "At a charge of +1, with two unpaired electrons and 62% of the atoms' spin on one Ni, it has 4 Se at 2.40 to 2.45 Å and 2 Cu at 2.74 Å, where Cu had 4 Se at 2.47 to 2.53 Å and 4 Cu at 2.82 Å (of which 2 Cu are now 3.04 Å away). At a charge of 0, with one unpaired electron and 83% of the atoms' spin on one Ni, it has 4 Se at 2.45 to 2.54 Å and 4 Cu at 2.78 to 2.88 Å, where Cu had 4 Se at 2.47 to 2.53 Å and 4 Cu at 2.82 Å.", "At a charge of −1 it or the atoms near it can rearrange, but the best such structure that was found misses being stable by 0.29 eV where it comes nearest: it has 3 Se at 2.37 Å and 2 Cu at 2.54 Å, where Cu had 4 Se at 2.47 to 2.53 Å and 4 Cu at 2.82 Å (of which 2 Cu are now 3.28 Å away and 1 Se is now 3.17 Å away), and lies 0.7 Å off the site.", "These energies put the crystal 8 meV per atom above its competing phases of other formulas, which is within the functional's error, so it is taken as level with them, which narrows the chemical potentials' range or fixes them.", "At a charge of 0 the defect can capture a hole from the valence-band top, which frees 0.85 eV. The atoms then move, by 2.5 amu^½ Å in mass-weighted distance, and give 0.26 eV to phonons, so the emission peaks at 0.59 eV. Of that relaxation, 0.12 eV is the correction for the cell's size, mostly for the ions' polarisation beyond it. The motion and its forces are only those within the cell. By the forces that set off that motion, the phonons' mean energy is 18 meV. That makes the band 0.16 eV wide at half its height in the cold, and 0.28 eV at 300 K. The classical barrier to capture and the Huang–Rhys factor are too sensitive to the small forces that were left on the initial structure to be given. Any error in HSE06's gap passes into these energies. Stiff modes rule the phonons' mean energy, so a Huang–Rhys factor made from it would be a lower bound. This isn't the light of a transition within Ni's own d or f shells, which wasn't calculated. In our tests in GaN, this method's emission peaks were 0.15 to 0.9 eV too low.", "O₂ is taken as no richer than at 1000 K and 1 bar, and all else is at 0 K. With the Fermi level less than 0.08 eV above the valence-band top its energy is below zero, so it would form until it had pushed the Fermi level back."]}, "run_times": {"this_property": ["Our DFT code, r²SCAN single point, 2 runs (8 atoms): 7 s (64 k-points) and 7 s (294 k-points) on 4 vCPUs (AMD EPYC).", "Our DFT code, HSE06 single point with band energies (8 atoms, 147 k-points, bands at 1 k-point): 56 s on 16 vCPUs (AMD EPYC).", "Our DFT code, r²SCAN single point with band energies (8 atoms, 128 k-points, bands at 4 k-points): 9 s on 4 vCPUs (AMD EPYC).", "Our DFT code, r²SCAN DFPT permittivity and Born charges with their ground state (8 atoms, 64 k-points): 4.7 min on 4 vCPUs (AMD EPYC).", "Our DFT code, r²SCAN DFPT Γ-point phonons with their ground state (8 atoms, 64 k-points): 21 min on 4 vCPUs (AMD EPYC).", "pydefect, finite-size charge corrections, 29 runs: 2 to 3 s each on 4 vCPUs (AMD EPYC), summing to 70 s.", "Our DFT code, r²SCAN single point, 4 runs (64 atoms, 1 k-point): from 39 s (charged cell) to 3.1 min (spin-polarised) on 4 vCPUs (Intel Xeon), summing to 6.2 min.", "Its runs, timed or not, include those on the perfect crystal, and any on an element, but not those behind its hull of competing phases."]}}